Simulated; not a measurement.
{"formula": "CH4BaN6O4", "space_group": "P-1", "property": "refractive index and optical absorption", "method": {"name": "r²SCAN+rVV10 by independent particles, moved to HSE06's gap, without excitons, local fields, phonons or spin–orbit coupling", "program": "dft", "known_error": "In our tests on 54 crystals with direct gaps over 1.2 eV, it missed the refractive index measured below the gap by 3% on average, while Abbe numbers were about a quarter too high, and absorption near the edge was often only half the measured."}, "notes": ["Local fields, which are strong in a molecule or a molecular ion, would lower the index most along its bonds, and can halve the birefringence, though they hardly changed a carbonate's.", "Coordinates of k are in the reciprocal axes of the conventional cell.", "The remaining notes are on the crystal's structure and ground state.", "The gap in r²SCAN+rVV10 is typically 20 to 30% too narrow, by our tests."], "structure": {"cell": {"a": 6.569, "b": 7.137, "c": 8.177, "alpha": 103.29, "beta": 98.14, "gamma": 113.06}, "sites": [["Ba", "2i", 0.1592, 0.1315, 0.2986], ["C", "2i", 0.2481, 0.4778, 0.9305], ["O", "2i", 0.2148, 0.9307, 0.5551], ["O", "2i", 0.2217, 0.9846, 0.961], ["O", "2i", 0.2279, 0.5694, 0.3581], ["O", "2i", 0.3466, 0.801, 0.2169], ["N", "2i", 0.1771, 0.3079, 0.7876], ["N", "2i", 0.2003, 0.4431, 0.0825], ["N", "2i", 0.2606, 0.3893, 0.6667], ["N", "2i", 0.2606, 0.6088, 0.2173], ["N", "2i", 0.3699, 0.6597, 0.898], ["N", "2i", 0.3754, 0.5979, 0.7318], ["H", "2i", 0.2256, 0.7995, 0.496], ["H", "2i", 0.2668, 0.8683, 0.9566], ["H", "2i", 0.3611, 0.0222, 0.6411], ["H", "2i", 0.3674, 0.1109, 0.9795]], "relaxed_in": "r²SCAN+rVV10", "starting_structure": "a calculated one from the Materials Cloud three-dimensional crystals database, as copied in the data set Massive Atomic Diversity"}, "values": {"refractive_index_at_long_wavelengths": 1.79, "electronic_permittivity": 3.21, "refractive_index_at_589_nm": 1.84, "refractive_index_at_589_nm_by_polarisation": {"at 18° from a": 1.56, "at 33° from b": 1.86, "at 26° from c": 2.07}, "birefringence_at_long_wavelengths": 0.44, "birefringence_at_589_nm": 0.519, "abbe_number": 21, "onset_of_direct_absorption_at_1_per_μm_eV": 4.29, "onset_above_band_gap_eV": 0.02, "onset_of_direct_absorption_at_10_per_μm_eV": 4.38, "direct_absorption_at_589_nm_per_μm": 0, "efficiency_of_an_ideal_solar_cell_0.5_μm_thick_by_direct_absorption_percent": 0.0}, "ground_state": {"method": "r²SCAN+rVV10", "program": "dft", "energy_above_hull_meV_per_atom": 362, "magnetic_order": "none"}, "notes_on_the_results": {"notes": ["Every transition is moved up by 0.89 eV, which makes the least direct gap 4.27 eV, as in HSE06. That is also its band gap.", "The transition across r²SCAN+rVV10's least direct gap, at the zone-boundary point k = (0.5, 0, 0), is forbidden or nearly so: its Kane energy 2|p|²/m is under 0.01 eV. The first transition at that point whose mean Kane energy is 1 eV or more lies 0.21 eV higher.", "Some polarisation reaches 1 per μm at 4.28 eV, and at 4.93 eV all of them do, a spread of 0.66 eV. The first polarisation lies at 26° from c and the last at 24° from b, 57° apart.", "Up to 11 eV, the mean ε₂, smoothed by 0.1 eV, has peaks of 8.0 at 4.5 eV, 2.8 at 5.9 eV, 2.1 at 7.4 eV and 2.0 at 9.5 eV.", "The onsets share the error of HSE06's gap. In our tests on crystals other than halides to which it gave 4 to 6 eV, HSE06 missed 14 measured band gaps by 0.4 eV on average, nearly always too narrow, and 28 edges of absorption by as much, either way."]}, "run_times": {"this_property": ["HSE06 single point with band energies (32 atoms, 18 k-points, bands at 6 k-points): 18 s on 16 vCPUs (AMD EPYC).", "r²SCAN+rVV10 single point with independent-particle optics (32 atoms, 60 k-points, 162 bands, k·p interpolation between the k-points): 33 s on 16 vCPUs (AMD EPYC).", "r²SCAN+rVV10 single point with independent-particle optics (32 atoms, 60 k-points, 1 k-point for the optics, 56 empty bands): 23 s on 16 vCPUs (AMD EPYC).", "Together these used 20 vCPU-minutes."]}}